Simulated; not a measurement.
{"formula": "CaMn(SO4)2", "space_group": "C2/m", "property": "magnetic ground state among collinear orders", "method": {"name": "r²SCAN+U (U = 1.7 eV on Mn)", "program": "dft", "known_error": "On oxides and halides with a U in our tests, it told rightly whether a magnet has a net moment or is an antiferromagnet in 158 of 184, missed measured ordered moments by 0.3 μB on average, and gave an order to 10 of 11 that really have none. Its competing phases and elements may have used one too. Put on one zero, their energies agreed within 0.13 meV per atom in nine of ten, but about one magnetic run in fifty ended in another state."}, "notes": ["The moments are spins alone, and a site's is that within a sphere whose radius is about 0.4 of its atom's shortest bond.", "In our tests on oxides of divalent Mn or Ni, the gap in r²SCAN with a U was mostly too narrow, by up to 1.8 eV."], "caution": "Some of these results are doubtful; see the notes after them.", "structure": {"cell": {"a": 8.132, "b": 5.306, "c": 7.2, "beta": 91.75}, "sites": [["Ca", "2a", 0, 0, 0], ["Mn", "2c", 0, 0, 0.5], ["S", "4i", 0.362, 0, 0.7372], ["O", "4i", 0.2527, 0, 0.5727], ["O", "4i", 0.2753, 0, 0.9131], ["O", "8j", 0.0311, 0.2706, 0.2666]], "relaxed_in": "r²SCAN+U (U = 1.7 eV on Mn)", "starting_structure": "a calculated one, made by putting other elements into a structure from the Materials Project or the Crystallography Open Database and relaxing it with the learned potential PET-OMat"}, "values": {"magnetic_order": "antiferromagnetic", "kind_of_order_is_decided_in_this_method": true, "net_moment_μB_per_formula_unit": 0.0, "site_moments_μB": {"Mn": [4.24, -4.24]}, "list_of_orders": [{"order": "the ground state's order (spins opposed in half of the Mn–Mn pairs at 4.85 Å and all at 7.20 Å)", "energy_meV_per_magnetic_atom": -1.4}, {"order": "spins opposed in half of the Mn–Mn pairs at 4.85 Å and none at 7.20 Å", "energy_meV_per_magnetic_atom": -1.4}, {"order": "spins opposed in none of the Mn–Mn pairs at 4.85 Å and all at 7.20 Å", "energy_meV_per_magnetic_atom": 0.0}, {"order": "parallel spins", "energy_meV_per_magnetic_atom": 0}, {"order": "spins opposed in all of the Mn–Mn pairs at 4.85 Å and none at 7.20 Å", "energy_meV_per_magnetic_atom": 0.1}]}, "ground_state": {"method": "r²SCAN+U", "program": "dft", "energy_above_hull_meV_per_atom": 18}, "notes_on_the_results": {"notes": ["By their coarse meshes of k-points, the list's energies can be several meV off.", "Spins are opposed in half of the Mn–Mn pairs at 4.85 Å and in all at 5.31 Å. The spins form alternating (1 1 −1) layers, 3.8 Å apart.", "This is the lowest state found from six collinear starts. The list's distances and energies, per Mn, are from rougher runs with fewer k-points, on the structure relaxed from parallel spins. With the full k-points, and relaxed only where that promised a gain, this state lies 1.4 meV per Mn below parallel spins. Relaxing this order promised next to no gain, so its structure is the one to which the parallel start relaxed. The list leaves out further states, from +0.1 up."]}}